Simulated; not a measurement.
{"formula": "K3InF6", "space_group": "Pn-3", "property": "orbital make-up of the electronic states", "method": {"name": "r²SCAN, with Löwdin's projections of the states", "program": "our DFT code", "known_error": "In our tests on 61 crystals, our DFT code and VASP agreed within 0.05 eV on a centre and 1 point on a share nine times in ten, but another choice of orbitals often changes a share by 10 to 60% of itself, and typically moves a centre by 0.1 eV, or by 0.3 for an early metal's d and 0.7 for a metal's p."}, "notes": ["Our DFT code projects the states on free atoms' orbitals, made orthogonal by Löwdin's method, and our own script averages over energy, so counts and shares are approximate.", "A shell's centre is the mean energy of the middle 80% of its filled states, over all its element's atoms, and its marks are the means around their 10% and 90% points. Its count includes its share of the bonds, so a formally empty shell has one too.", "What a shell has below the lowest energy that is counted, as in the 2s bands of N, O and F, is left out, so its count can be short.", "Energies are from the valence-band top, and states are counted down to −12 eV, or −17 for K 3p and In 5s. A shell may have gaps between its marks, so its centre is a mean and needn't be a level. Weight in a distant band can pull a mark far out, and the centre too.", "The shares of the highest filled and the lowest empty state are means over any states that are degenerate with them. Those within 0.3 eV can differ, since a flatter band nearby can outweigh that state.", "These states are calculated without spin–orbit coupling, which would split In 5p.", "The remaining notes are on the crystal's structure and ground state.", "The gap of a halide in r²SCAN is typically 25 to 35% too narrow, by our tests."], "caution": "Some of these results are doubtful; see the notes after them.", "values": {"filled_shells": {"K 3p": {"electrons_per_atom": 6.0, "centre_eV": -9.37, "lower_mark_eV": -10.1, "upper_mark_eV": -8.8}, "In 5s": {"electrons_per_atom": 0.4, "centre_eV": -3.3, "lower_mark_eV": -3.4, "upper_mark_eV": -3.2}, "In 5p": {"electrons_per_atom": 0.5, "centre_eV": -1.78, "lower_mark_eV": -2.6, "upper_mark_eV": -1.3}, "F 2p": {"electrons_per_atom": 5.7, "centre_eV": -0.71, "lower_mark_eV": -2.1, "upper_mark_eV": -0.1}}, "shares_within_0.3_eV_of_the_valence_band_top_percent": {"F 2p": 97, "the rest": 3}, "shares_within_0.3_eV_of_the_conduction_band_bottom_percent": {"In 5s": 18, "F 2p": 8, "the rest": 74}, "shares_of_the_highest_filled_state_percent": {"F 2p": 94, "the rest": 6}, "shares_of_the_lowest_empty_state_percent": {"In 5s": 16, "F 2p": 7, "the rest": 77}}, "structure": {"origin_choice": 2, "cell": {"a": 8.966}, "sites": [["K", "2a", 0.25, 0.25, 0.25], ["K", "4b", 0, 0, 0], ["K", "6d", 0.25, 0.75, 0.75], ["In", "4c", 0.5, 0.5, 0.5], ["F", "24h", 0.0389, 0.5499, 0.7769]], "relaxed_in": "r²SCAN", "starting_structure": "a calculated one from the Materials Project"}, "ground_state": {"method": "r²SCAN", "program": "our DFT code", "energy_above_hull_meV_per_atom": 19, "magnetic_order": "none"}, "notes_on_the_results": {"notes": ["The highest energy at which K 3p holds most of the states is −8.77 eV, and the next band begins 5.35 eV above that.", "The rest of the states lies in shells that aren't named, such as most elements' outer s, or in no orbital, as between the atoms. At the conduction-band bottom it is so large that the named shells are a poor description. Most metals' empty p shells aren't projected on, so their neighbours' counts and shares take in part of that weight.", "The remaining notes are on the crystal's structure and ground state.", "The crystal's relaxation began in space group Fd-3 with 80 atoms in the primitive cell, and ended within 0.03 Å of the higher symmetry of space group Pn-3.", "The crystal lies 19 meV per atom above another structure of this formula, one from OQMD in space group P2_1/c."]}, "run_times": {"this_property": ["Our DFT code, r²SCAN single point with density of states (40 atoms, 3×3×3 k-mesh, 7×7×7 k-mesh for the density of states): 77 s on 16 vCPUs (Intel Xeon)."]}}